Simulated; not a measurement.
{"formula": "Tl2FeCl4", "space_group": "P2_1", "property": "refractive index and optical absorption", "method": {"name": "r²SCAN+U+rVV10 by independent particles, moved to HSE06's gap, without excitons, local fields, phonons or spin–orbit coupling", "program": "dft", "known_error": "We have no test on magnets, and in our tests on 54 other crystals with direct gaps over 1.2 eV, it missed the refractive index measured below the gap by 3% on average."}, "notes": ["In a magnet one shift for all transitions is crude, and those within an ion's own shell, which colour many such crystals, are missing. If p, d or f levels of Tl form a band edge, spin–orbit coupling mixes them, which can brighten a weak or forbidden transition, though not one that parity forbids, and can shrink the spread between polarisations.", "Spin–orbit coupling, which is left out, narrows the band gap by an estimated 0.15 eV, and may move the onsets by as much.", "The onsets share the error of HSE06's gap. In our tests on 44 magnetic insulators of 3d metals, HSE06 missed the measured gap, mostly an edge of absorption, by 0.7 eV on average, and was usually too wide.", "Coordinates of k are in the reciprocal axes of the conventional cell.", "The remaining notes are on the crystal's structure and ground state.", "In our tests on five chlorides and bromides, the gap in r²SCAN with a U was up to 1.5 eV too narrow.", "With spin–orbit coupling a gap in r²SCAN+U+rVV10 is usually too narrow, so it needn't be nearer the real one than the gap without.", "r²SCAN+U+rVV10 can choose the wrong magnetic order, or give one to a crystal that really has none.", "With a U, an order of the d orbitals can distort a crystal far more than it really does."], "values": {"refractive_index_at_long_wavelengths": 1.96, "electronic_permittivity": 3.83, "refractive_index_at_589_nm": 2.01, "refractive_index_at_589_nm_by_polarisation": {"along b": 1.98, "perpendicular to the bc plane": 2.01, "along c": 2.05}, "birefringence_at_long_wavelengths": 0.067, "birefringence_at_589_nm": 0.075, "abbe_number": 23, "onset_of_direct_absorption_at_1_per_μm_eV": 3.71, "onset_above_band_gap_eV": 0.22, "onset_of_direct_absorption_at_10_per_μm_eV": 4.9, "direct_absorption_at_589_nm_per_μm": 0, "efficiency_of_an_ideal_solar_cell_0.5_μm_thick_by_direct_absorption_percent": 0.6}, "structure": {"cell": {"a": 6.639, "b": 6.972, "c": 9.159, "beta": 110.85}, "sites": [["Tl", "2a", 0.1829, 0, 0.0286], ["Tl", "2a", 0.3033, 0.9979, 0.5846], ["Fe", "2a", 0.2086, 0.4884, 0.7811], ["Cl", "2a", 0.0182, 0.2512, 0.2873], ["Cl", "2a", 0.0344, 0.7369, 0.2882], ["Cl", "2a", 0.3768, 0.4577, 0.0496], ["Cl", "2a", 0.4368, 0.5056, 0.6449]], "relaxed_in": "r²SCAN+U+rVV10 (U = 2.5 eV on Fe)", "starting_structure": "a calculated one from the Alexandria database"}, "ground_state": {"method": "r²SCAN+U+rVV10", "program": "dft", "energy_above_hull_meV_per_atom": 51, "magnetic_order": "antiferromagnetic"}, "notes_on_the_results": {"notes": ["Every transition is moved up by 0.60 eV, which makes the least direct gap 3.49 eV, as in HSE06. That is also its band gap, to within 0.02 eV.", "The transition across r²SCAN+U+rVV10's least direct gap, at a point near k = (0.46, 0.37, 0.07), is forbidden or nearly so: its Kane energy 2|p|²/m is under 0.01 eV. The first transition at that point whose mean Kane energy is 1 eV or more lies 1.60 eV higher.", "Some polarisation reaches 1 per μm at 3.69 eV, and at 3.86 eV all of them do, a spread of 0.17 eV. The first polarisation lies perpendicular to the ab plane and the last along b, 90° apart.", "Up to 10 eV, the mean ε₂, smoothed by 0.1 eV, has peaks of 0.21 at 3.9 eV and 6.3 at 6.8 eV.", "The remaining notes are on the crystal's structure and ground state.", "The crystal's relaxation began in space group P2_1/m with 14 atoms in the primitive cell, and didn't keep that symmetry."]}, "run_times": {"this_property": ["HSE06 single point with band energies (14 atoms, 24 k-points, bands at 6 k-points, spin-polarised): 85 s on 16 vCPUs (AMD EPYC).", "r²SCAN+U+rVV10 single point with independent-particle optics (14 atoms, 96 k-points, 48-point k-mesh for the optics, 151 bands, k·p interpolation between the k-points, spin-polarised): 3.0 min on 16 vCPUs (Intel Xeon).", "r²SCAN+U+rVV10 single point with independent-particle optics (14 atoms, 96 k-points, 1 k-point for the optics, 41 empty bands, spin-polarised): 2.6 min on 16 vCPUs (Intel Xeon).", "Together these used 1.9 vCPU-hours."]}}